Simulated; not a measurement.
{"material": "amorphous Sc₀.₉Ta₀.₁O₁.₆ on 4H-SiC", "family": "amorphous insulators on GaN and silicon carbide", "design": {"channel": "4H-SiC", "host": "Sc", "guest": "Ta", "share": 0.1, "nitrogen": 0}, "what": "one periodic stack of partly crystallised Sc₀.₉Ta₀.₁O₁.₆ and 4H-SiC(0001), with two interfaces", "formula": "Sc34Ta4C120H24O73Si120", "method": "Quenched from the melt with the learned potential PET-MAD, and partly relaxed in r²SCAN with the channel's inner planes held. The barriers use this stack's line-up, HSE06 edges for the channel, and dielectric-dependent PBE0 edges for the vibrating glass. The channel is two mirrored halves, whose backs are capped with hydrogen and face each other across a gap.", "check_against_measurements": {"summary": "Barriers for holes were compared with 18 photoemission values from three groups, mostly of simple oxides on GaN. A change of insulator within one group's values was 0.63 eV off, against 1.03 eV for predicting no change, but among the metal oxides alone it was hardly better than predicting no change. Barriers for electrons failed the same check (1.6 eV off, no better than no change), and oxynitrides, the interface's own dipole and the other properties are unchecked.", "properties": {"barrier for holes": {"bar": "missed, with an error in a change of 0.63 eV, where 0.5 was allowed and predicting no change gives 1.03", "least_change_taken_as_resolved": "0.65 eV"}}, "failed": {"barrier for electrons": "an error in a change of 1.63 eV, against a bar of 0.50 and 1.60 for predicting no change"}}, "known_limit": "Against 12 measured cases on GaN and SiC, ten of this method's conduction edges were within about 0.8 eV, as often high as low. MgO's was about 3 eV too low, and that of an oxide of Al and Ti 1.5 eV too high. So a change in the barrier for electrons between insulators was no better than predicting none.", "caveats": ["By our own rule, a cell is partly crystallised if its cations' strongest Bragg peak is over half a perfect crystal's. Glassy ones have 0.15 to 0.4 of it, and some lie between.", "The hybrid's gaps of these glasses can miss those of real films by about 2 eV either way. Silica's is 9.9 eV against a measured 8.9 (Afanas'ev and Stesmans, 2000), and MgO's barriers on GaN are 2.3 eV for holes and 0.1 for electrons, against a measured 1.2 and 2.8 (Supardan and colleagues, 2019)."], "caution": "Some of these results are doubtful; see the notes after them.", "quench_ps": 13.8, "partly_crystallised": true, "strongest_bragg_peak_of_the_cations": 0.531, "barriers_ev": {"electrons": 0.755, "holes": 1.859}, "r2scan_gap_at_one_k_point_ev": 2.378, "largest_force_left_ev_angstrom": 0.04, "structure_from_learned_potential": {"lattice_angstrom": [[9.228, 5.328, 0.0], [-9.228, 5.328, 0.0], [0.0, 0.0, 43.639]], "sites_fractional": [["Si", 0.0023, 0.5035, 0.6266], ["Si", 0.1725, 0.8373, 0.6275], ["Si", 0.0075, 0.0057, 0.6279], ["Si", 0.1679, 0.3378, 0.6278], ["Si", 0.3335, 0.6666, 0.6307], ["Si", 0.336, 0.1679, 0.6282], ["Si", 0.5065, 0.503, 0.6293], ["Si", 0.6713, 0.8337, 0.6285], ["Si", 0.5043, 0.0041, 0.6295], ["Si", 0.672, 0.3335, 0.6291], ["Si", 0.8359, 0.6679, 0.6283], ["Si", 0.8355, 0.1648, 0.6275], ["C", 0.1711, 0.669, 0.6136], ["C", 0.3385, 0.0031, 0.6137], ["C", 0.1713, 0.1721, 0.6135], ["C", 0.3378, 0.5032, 0.615], ["C", 0.5021, 0.834, 0.6158], ["C", 0.5041, 0.3352, 0.6148], ["C", 0.6702, 0.6684, 0.6138], ["C", 0.8367, 0.9992, 0.6135], ["C", 0.6694, 0.1667, 0.6136], ["C", 0.8352, 0.5022, 0.6136], ["C", 0.0032, 0.8354, 0.6141], ["C", 0.0007, 0.3349, 0.6135], ["Si", 0.1679, 0.6672, 0.5704], ["Si", 0.3346, 0.0007, 0.5704], ["Si", 0.1675, 0.1678, 0.5703], ["Si", 0.3344, 0.5008, 0.5709], ["Si", 0.5, 0.8333, 0.5712], ["Si", 0.5006, 0.3337, 0.5709], ["Si", 0.6672, 0.667, 0.5704], ["Si", 0.8336, 0.9995, 0.5703], ["Si", 0.6667, 0.1664, 0.5705], ["Si", 0.8333, 0.5003, 0.5703], ["Si", 0.0002, 0.8335, 0.5706], ["Si", 0.9998, 0.3334, 0.5702], ["C", 0.1667, 0.5, 0.556], ["C", 0.3333, 0.8333, 0.556], ["C", 0.1667, 1.0, 0.556], ["C", 0.3333, 0.3333, 0.556], ["C", 0.5, 0.6667, 0.556], ["C", 0.5, 0.1667, 0.556], ["C", 0.6667, 0.5, 0.556], ["C", 0.8333, 0.8333, 0.556], ["C", 0.6667, 1.0, 0.556], ["C", 0.8333, 0.3333, 0.556], ["C", 0.0, 0.6667, 0.556], ["C", 0.0, 0.1667, 0.556], ["Si", 0.1667, 0.5, 0.5126], ["Si", 0.3333, 0.8333, 0.5126], ["Si", 0.1667, 1.0, 0.5126], ["Si", 0.3333, 0.3333, 0.5126], ["Si", 0.5, 0.6667, 0.5126], ["Si", 0.5, 0.1667, 0.5126], ["Si", 0.6667, 0.5, 0.5126], ["Si", 0.8333, 0.8333, 0.5126], ["Si", 0.6667, 1.0, 0.5126], ["Si", 0.8333, 0.3333, 0.5126], ["Si", 0.0, 0.6667, 0.5126], ["Si", 0.0, 0.1667, 0.5126], ["C", 0.1667, 0.6667, 0.4981], ["C", 0.3333, 0.0, 0.4981], ["C", 0.1667, 0.1667, 0.4981], ["C", 0.3333, 0.5, 0.4981], ["C", 0.5, 0.8333, 0.4981], ["C", 0.5, 0.3333, 0.4981], ["C", 0.6667, 0.6667, 0.4981], ["C", 0.8333, 0.0, 0.4981], ["C", 0.6667, 0.1667, 0.4981], ["C", 0.8333, 0.5, 0.4981], ["C", 0.0, 0.8333, 0.4981], ["C", 0.0, 0.3333, 0.4981], ["Si", 0.1667, 0.6667, 0.4549], ["Si", 0.3333, 0.0, 0.4549], ["Si", 0.1667, 0.1667, 0.4549], ["Si", 0.3333, 0.5, 0.4549], ["Si", 0.5, 0.8333, 0.4549], ["Si", 0.5, 0.3333, 0.4549], ["Si", 0.6667, 0.6667, 0.4549], ["Si", 0.8333, 0.0, 0.4549], ["Si", 0.6667, 0.1667, 0.4549], ["Si", 0.8333, 0.5, 0.4549], ["Si", 0.0, 0.8333, 0.4549], ["Si", 0.0, 0.3333, 0.4549], ["C", 1.0, 0.5, 0.4406], ["C", 0.1667, 0.8333, 0.4406], ["C", 0.0, 0.0, 0.4406], ["C", 0.1667, 0.3333, 0.4406], ["C", 0.3333, 0.6667, 0.4406], ["C", 0.3333, 0.1667, 0.4406], ["C", 0.5, 0.5, 0.4406], ["C", 0.6667, 0.8333, 0.4406], ["C", 0.5, 1.0, 0.4406], ["C", 0.6667, 0.3333, 0.4406], ["C", 0.8333, 0.6667, 0.4406], ["C", 0.8333, 0.1667, 0.4406], ["Si", 1.0, 0.5, 0.3972], ["Si", 0.1667, 0.8333, 0.3972], ["Si", 0.0, 0.0, 0.3972], ["Si", 0.1667, 0.3333, 0.3972], ["Si", 0.3333, 0.6667, 0.3972], ["Si", 0.3333, 0.1667, 0.3972], ["Si", 0.5, 0.5, 0.3972], ["Si", 0.6667, 0.8333, 0.3972], ["Si", 0.5, 1.0, 0.3972], ["Si", 0.6667, 0.3333, 0.3972], ["Si", 0.8333, 0.6667, 0.3972], ["Si", 0.8333, 0.1667, 0.3972], ["C", 0.1667, 0.6667, 0.3827], ["C", 0.3333, 0.0, 0.3827], ["C", 0.1667, 0.1667, 0.3827], ["C", 0.3333, 0.5, 0.3827], ["C", 0.5, 0.8333, 0.3827], ["C", 0.5, 0.3333, 0.3827], ["C", 0.6667, 0.6667, 0.3827], ["C", 0.8333, 0.0, 0.3827], ["C", 0.6667, 0.1667, 0.3827], ["C", 0.8333, 0.5, 0.3827], ["C", 0.0, 0.8333, 0.3827], ["C", 0.0, 0.3333, 0.3827], ["H", 0.1667, 0.6667, 0.3582], ["H", 0.3333, 0.0, 0.3582], ["H", 0.1667, 0.1667, 0.3582], ["H", 0.3333, 0.5, 0.3582], ["H", 0.5, 0.8333, 0.3582], ["H", 0.5, 0.3333, 0.3582], ["H", 0.6667, 0.6667, 0.3582], ["H", 0.8333, 0.0, 0.3582], ["H", 0.6667, 0.1667, 0.3582], ["H", 0.8333, 0.5, 0.3582], ["H", 0.0, 0.8333, 0.3582], ["H", 0.0, 0.3333, 0.3582], ["Si", 0.0004, 0.5032, 0.0003], ["Si", 0.1648, 0.8357, 1.0], ["Si", 0.0004, 0.0056, 0.9996], ["Si", 0.1599, 0.3378, 0.9998], ["Si", 0.3321, 0.6717, 0.9995], ["Si", 0.3306, 0.1712, 0.0004], ["Si", 0.493, 0.5009, 0.9998], ["Si", 0.666, 0.8385, 0.0004], ["Si", 0.4942, 0.0017, 0.9999], ["Si", 0.6627, 0.3379, 0.9988], ["Si", 0.8285, 0.6692, 0.9981], ["Si", 0.8318, 0.1728, 0.9999], ["C", 0.1653, 0.6694, 0.0145], ["C", 0.33, 0.0032, 0.0145], ["C", 0.165, 0.1726, 0.0142], ["C", 0.3283, 0.5029, 0.014], ["C", 0.4984, 0.8371, 0.0142], ["C", 0.4981, 0.3366, 0.0144], ["C", 0.663, 0.6683, 0.0139], ["C", 0.833, 0.0058, 0.014], ["C", 0.6633, 0.1697, 0.0133], ["C", 0.8318, 0.5035, 0.0128], ["C", 0.9966, 0.8349, 0.0134], ["C", 0.996, 0.3361, 0.015], ["Si", 0.1665, 0.667, 0.0577], ["Si", 0.3328, 0.0005, 0.0577], ["Si", 0.1664, 0.1678, 0.0576], ["Si", 0.3324, 0.5004, 0.0575], ["Si", 0.4996, 0.8338, 0.0576], ["Si", 0.4999, 0.3339, 0.0576], ["Si", 0.6662, 0.6668, 0.0574], ["Si", 0.8334, 0.0012, 0.0575], ["Si", 0.6661, 0.1672, 0.0573], ["Si", 0.833, 0.5009, 0.0571], ["Si", 0.9991, 0.8332, 0.0572], ["Si", 0.9994, 0.3336, 0.058], ["C", 0.1667, 0.5, 0.072], ["C", 0.3333, 0.8333, 0.072], ["C", 0.1667, 1.0, 0.072], ["C", 0.3333, 0.3333, 0.072], ["C", 0.5, 0.6667, 0.072], ["C", 0.5, 0.1667, 0.072], ["C", 0.6667, 0.5, 0.072], ["C", 0.8333, 0.8333, 0.072], ["C", 0.6667, 1.0, 0.072], ["C", 0.8333, 0.3333, 0.072], ["C", 0.0, 0.6667, 0.072], ["C", 0.0, 0.1667, 0.072], ["Si", 0.1667, 0.5, 0.1154], ["Si", 0.3333, 0.8333, 0.1154], ["Si", 0.1667, 1.0, 0.1154], ["Si", 0.3333, 0.3333, 0.1154], ["Si", 0.5, 0.6667, 0.1154], ["Si", 0.5, 0.1667, 0.1154], ["Si", 0.6667, 0.5, 0.1154], ["Si", 0.8333, 0.8333, 0.1154], ["Si", 0.6667, 1.0, 0.1154], ["Si", 0.8333, 0.3333, 0.1154], ["Si", 0.0, 0.6667, 0.1154], ["Si", 0.0, 0.1667, 0.1154], ["C", 0.1667, 0.6667, 0.1298], ["C", 0.3333, 0.0, 0.1298], ["C", 0.1667, 0.1667, 0.1298], ["C", 0.3333, 0.5, 0.1298], ["C", 0.5, 0.8333, 0.1298], ["C", 0.5, 0.3333, 0.1298], ["C", 0.6667, 0.6667, 0.1298], ["C", 0.8333, 0.0, 0.1298], ["C", 0.6667, 0.1667, 0.1298], ["C", 0.8333, 0.5, 0.1298], ["C", 0.0, 0.8333, 0.1298], ["C", 0.0, 0.3333, 0.1298], ["Si", 0.1667, 0.6667, 0.1731], ["Si", 0.3333, 0.0, 0.1731], ["Si", 0.1667, 0.1667, 0.1731], ["Si", 0.3333, 0.5, 0.1731], ["Si", 0.5, 0.8333, 0.1731], ["Si", 0.5, 0.3333, 0.1731], ["Si", 0.6667, 0.6667, 0.1731], ["Si", 0.8333, 0.0, 0.1731], ["Si", 0.6667, 0.1667, 0.1731], ["Si", 0.8333, 0.5, 0.1731], ["Si", 0.0, 0.8333, 0.1731], ["Si", 0.0, 0.3333, 0.1731], ["C", 1.0, 0.5, 0.1874], ["C", 0.1667, 0.8333, 0.1874], ["C", 0.0, 0.0, 0.1874], ["C", 0.1667, 0.3333, 0.1874], ["C", 0.3333, 0.6667, 0.1874], ["C", 0.3333, 0.1667, 0.1874], ["C", 0.5, 0.5, 0.1874], ["C", 0.6667, 0.8333, 0.1874], ["C", 0.5, 1.0, 0.1874], ["C", 0.6667, 0.3333, 0.1874], ["C", 0.8333, 0.6667, 0.1874], ["C", 0.8333, 0.1667, 0.1874], ["Si", 1.0, 0.5, 0.2308], ["Si", 0.1667, 0.8333, 0.2308], ["Si", 0.0, 0.0, 0.2308], ["Si", 0.1667, 0.3333, 0.2308], ["Si", 0.3333, 0.6667, 0.2308], ["Si", 0.3333, 0.1667, 0.2308], ["Si", 0.5, 0.5, 0.2308], ["Si", 0.6667, 0.8333, 0.2308], ["Si", 0.5, 1.0, 0.2308], ["Si", 0.6667, 0.3333, 0.2308], ["Si", 0.8333, 0.6667, 0.2308], ["Si", 0.8333, 0.1667, 0.2308], ["C", 0.1667, 0.6667, 0.2452], ["C", 0.3333, 0.0, 0.2452], ["C", 0.1667, 0.1667, 0.2452], ["C", 0.3333, 0.5, 0.2452], ["C", 0.5, 0.8333, 0.2452], ["C", 0.5, 0.3333, 0.2452], ["C", 0.6667, 0.6667, 0.2452], ["C", 0.8333, 0.0, 0.2452], ["C", 0.6667, 0.1667, 0.2452], ["C", 0.8333, 0.5, 0.2452], ["C", 0.0, 0.8333, 0.2452], ["C", 0.0, 0.3333, 0.2452], ["H", 0.1667, 0.6667, 0.2698], ["H", 0.3333, 0.0, 0.2698], ["H", 0.1667, 0.1667, 0.2698], ["H", 0.3333, 0.5, 0.2698], ["H", 0.5, 0.8333, 0.2698], ["H", 0.5, 0.3333, 0.2698], ["H", 0.6667, 0.6667, 0.2698], ["H", 0.8333, 0.0, 0.2698], ["H", 0.6667, 0.1667, 0.2698], ["H", 0.8333, 0.5, 0.2698], ["H", 0.0, 0.8333, 0.2698], ["H", 0.0, 0.3333, 0.2698], ["O", 0.6856, 0.3271, 0.6658], ["O", 0.8348, 0.1953, 0.9614], ["Sc", 0.9664, 0.7227, 0.8112], ["Ta", 0.011, 0.9256, 0.7527], ["Sc", 0.3778, 0.0569, 0.7024], ["O", 0.1497, 0.9116, 0.7228], ["Sc", 0.2505, 0.8021, 0.757], ["O", 0.0012, 0.008, 0.9625], ["Sc", 0.6237, 0.5784, 0.8198], ["Sc", 0.5112, 0.7621, 0.929], ["Sc", 0.1121, 0.9821, 0.8691], ["Sc", 0.3796, 0.5369, 0.7564], ["O", 0.9358, 0.3633, 0.8386], ["O", 0.0211, 0.0247, 0.6652], ["O", 0.332, 0.6747, 0.9002], ["O", 0.5746, 0.1801, 0.726], ["O", 0.1951, 0.3769, 0.7833], ["Sc", 0.2711, 0.7918, 0.8662], ["O", 0.0514, 0.0958, 0.8397], ["O", 0.4269, 0.9544, 0.7843], ["O", 0.202, 0.8421, 0.9048], ["O", 0.4758, 0.4886, 0.9626], ["O", 0.6266, 0.2432, 0.8496], ["O", 0.2446, 0.1243, 0.9044], ["Sc", 0.4596, 0.2742, 0.8773], ["O", 0.3249, 0.6608, 0.669], ["O", 0.1235, 0.6388, 0.7194], ["O", 0.1038, 0.8061, 0.8465], ["O", 0.1631, 0.3495, 0.6656], ["O", 0.2853, 0.6547, 0.8381], ["O", 0.6261, 0.9336, 0.9033], ["O", 0.6575, 0.34, 0.9608], ["O", 0.1915, 0.3799, 0.8458], ["O", 0.7006, 0.0151, 0.7177], ["Sc", 0.8252, 0.3706, 0.8004], ["O", 0.1405, 0.3387, 0.9619], ["O", 0.0238, 0.0772, 0.7789], ["Sc", 0.3718, 0.5376, 0.8665], ["O", 0.0786, 0.2727, 0.9062], ["O", 0.8342, 0.1495, 0.6648], ["O", 0.8135, 0.6686, 0.96], ["O", 0.3598, 0.2031, 0.7876], ["O", 0.6531, 0.7008, 0.9113], ["O", 0.5299, 0.5185, 0.6667], ["Sc", 0.4689, 0.8127, 0.8109], ["O", 0.5076, 0.008, 0.6678], ["Sc", 0.3085, 0.0137, 0.9323], ["Sc", 0.0312, 0.2527, 0.7535], ["O", 0.1744, 0.8346, 0.9626], ["O", 0.3358, 0.683, 0.9618], ["Sc", 0.7333, 0.8415, 0.8723], ["O", 0.5488, 0.7022, 0.8436], ["O", 0.0119, 0.5643, 0.7917], ["O", 0.8545, 0.2229, 0.7748], ["O", 0.5226, 0.5072, 0.7787], ["O", 0.4962, 0.1182, 0.9052], ["O", 0.6723, 0.4292, 0.8961], ["Sc", 0.5054, 0.8374, 0.6959], ["O", 0.7872, 0.5229, 0.8274], ["O", 0.4866, 0.0057, 0.962], ["Sc", 0.634, 0.0669, 0.7608], ["O", 0.1783, 0.8433, 0.6648], ["Ta", 0.6661, 0.6314, 0.6993], ["Sc", 0.8536, 0.9949, 0.693], ["O", 0.5338, 0.6767, 0.7196], ["Sc", 0.1465, 0.501, 0.8115], ["Sc", 0.1751, 0.6774, 0.9325], ["Sc", 0.7344, 0.2198, 0.6957], ["Sc", 0.2515, 0.2502, 0.818], ["Sc", 0.2595, 0.283, 0.9318], ["O", 0.0129, 0.5144, 0.6643], ["O", 0.3274, 0.16, 0.6657], ["Sc", 0.4525, 0.1174, 0.8139], ["O", 0.3255, 0.6696, 0.7772], ["O", 0.3958, 0.8894, 0.7235], ["Sc", 0.0267, 0.744, 0.6943], ["O", 0.3458, 0.2158, 0.7234], ["O", 0.9257, 0.9183, 0.8952], ["O", 0.0264, 0.0991, 0.7227], ["O", 0.6606, 0.9221, 0.7893], ["O", 0.3247, 0.1728, 0.9628], ["O", 0.3139, 0.1248, 0.8465], ["O", 0.9516, 0.3367, 0.7143], ["Sc", 0.8483, 0.8561, 0.9371], ["O", 0.8219, 0.7921, 0.835], ["O", 0.1198, 0.8666, 0.779], ["Sc", 0.6263, 0.0705, 0.8714], ["Sc", 0.5106, 0.3099, 0.754], ["Ta", 0.9803, 0.3426, 0.9302], ["Sc", 0.991, 0.2253, 0.8611], ["Sc", 0.8492, 0.9634, 0.8089], ["O", 0.454, 0.9435, 0.8452], ["Sc", 0.2054, 0.2152, 0.6943], ["O", 0.8338, 0.6652, 0.6665], ["O", 0.656, 0.4932, 0.724], ["O", 0.0238, 0.5053, 0.9056], ["Ta", 0.1232, 0.4876, 0.6968], ["O", 0.673, 0.846, 0.963], ["O", 0.8093, 0.2457, 0.9027], ["Sc", 0.8074, 0.4187, 0.8677], ["O", 0.8566, 0.7956, 0.7776], ["O", 0.4133, 0.4186, 0.9037], ["O", 0.6237, 0.2479, 0.7842], ["O", 0.4578, 0.4165, 0.8428], ["Sc", 0.6248, 0.5148, 0.9306], ["O", 0.8628, 0.8078, 0.7154], ["O", 0.2258, 0.4166, 0.7222], ["Sc", 0.6444, 0.1692, 0.9374], ["O", 0.0156, 0.5014, 0.9624], ["O", 0.7832, 0.0385, 0.8502], ["O", 0.6767, 0.8305, 0.6671]]}, "structure_after_r2scan": {"lattice_angstrom": [[9.228, 5.328, 0.0], [-9.228, 5.328, 0.0], [0.0, 0.0, 43.639]], "sites_fractional": [["Si", 0.001, 0.5, 0.6268], ["Si", 0.1714, 0.8334, 0.6275], ["Si", 0.0054, 0.0014, 0.6278], ["Si", 0.1663, 0.3334, 0.6276], ["Si", 0.3327, 0.6626, 0.6302], ["Si", 0.3345, 0.1636, 0.6283], ["Si", 0.5045, 0.4979, 0.6287], ["Si", 0.669, 0.8286, 0.6283], ["Si", 0.5029, 0.9996, 0.6294], ["Si", 0.6707, 0.3294, 0.629], ["Si", 0.8337, 0.6631, 0.6282], ["Si", 0.8332, 0.1595, 0.6274], ["C", 0.1694, 0.6654, 0.6136], ["C", 0.3371, 0.9993, 0.6137], ["C", 0.1699, 0.1683, 0.6136], ["C", 0.3361, 0.4987, 0.6148], ["C", 0.5011, 0.8308, 0.6155], ["C", 0.5026, 0.3308, 0.6147], ["C", 0.6686, 0.6642, 0.6136], ["C", 0.8351, 0.995, 0.6134], ["C", 0.6681, 0.163, 0.6136], ["C", 0.8343, 0.4984, 0.6137], ["C", 0.002, 0.8317, 0.6143], ["C", 0.999, 0.3312, 0.6137], ["Si", 0.1675, 0.6666, 0.5704], ["Si", 0.3344, 0.0, 0.5705], ["Si", 0.1674, 0.1672, 0.5703], ["Si", 0.334, 0.4999, 0.5709], ["Si", 0.4999, 0.8329, 0.5711], ["Si", 0.5004, 0.3328, 0.5709], ["Si", 0.6671, 0.6663, 0.5704], ["Si", 0.8333, 0.9987, 0.5703], ["Si", 0.6664, 0.1657, 0.5705], ["Si", 0.8332, 0.4996, 0.5704], ["Si", 0.9999, 0.8328, 0.5706], ["Si", 0.9994, 0.3328, 0.5703], ["C", 0.1667, 0.5, 0.556], ["C", 0.3333, 0.8333, 0.556], ["C", 0.1667, 1.0, 0.556], ["C", 0.3333, 0.3333, 0.556], ["C", 0.5, 0.6667, 0.556], ["C", 0.5, 0.1667, 0.556], ["C", 0.6667, 0.5, 0.556], ["C", 0.8333, 0.8333, 0.556], ["C", 0.6667, 1.0, 0.556], ["C", 0.8333, 0.3333, 0.556], ["C", 0.0, 0.6667, 0.556], ["C", 0.0, 0.1667, 0.556], ["Si", 0.1667, 0.5, 0.5126], ["Si", 0.3333, 0.8333, 0.5126], ["Si", 0.1667, 1.0, 0.5126], ["Si", 0.3333, 0.3333, 0.5126], ["Si", 0.5, 0.6667, 0.5126], ["Si", 0.5, 0.1667, 0.5126], ["Si", 0.6667, 0.5, 0.5126], ["Si", 0.8333, 0.8333, 0.5126], ["Si", 0.6667, 1.0, 0.5126], ["Si", 0.8333, 0.3333, 0.5126], ["Si", 0.0, 0.6667, 0.5126], ["Si", 0.0, 0.1667, 0.5126], ["C", 0.1667, 0.6667, 0.4981], ["C", 0.3333, 0.0, 0.4981], ["C", 0.1667, 0.1667, 0.4981], ["C", 0.3333, 0.5, 0.4981], ["C", 0.5, 0.8333, 0.4981], ["C", 0.5, 0.3333, 0.4981], ["C", 0.6667, 0.6667, 0.4981], ["C", 0.8333, 0.0, 0.4981], ["C", 0.6667, 0.1667, 0.4981], ["C", 0.8333, 0.5, 0.4981], ["C", 0.0, 0.8333, 0.4981], ["C", 0.0, 0.3333, 0.4981], ["Si", 0.1667, 0.6667, 0.4549], ["Si", 0.3333, 0.0, 0.4549], ["Si", 0.1667, 0.1667, 0.4549], ["Si", 0.3333, 0.5, 0.4549], ["Si", 0.5, 0.8333, 0.4549], ["Si", 0.5, 0.3333, 0.4549], ["Si", 0.6667, 0.6667, 0.4549], ["Si", 0.8333, 0.0, 0.4549], ["Si", 0.6667, 0.1667, 0.4549], ["Si", 0.8333, 0.5, 0.4549], ["Si", 0.0, 0.8333, 0.4549], ["Si", 0.0, 0.3333, 0.4549], ["C", 1.0, 0.5, 0.4406], ["C", 0.1667, 0.8333, 0.4406], ["C", 0.0, 0.0, 0.4406], ["C", 0.1667, 0.3333, 0.4406], ["C", 0.3333, 0.6667, 0.4406], ["C", 0.3333, 0.1667, 0.4406], ["C", 0.5, 0.5, 0.4406], ["C", 0.6667, 0.8333, 0.4406], ["C", 0.5, 1.0, 0.4406], ["C", 0.6667, 0.3333, 0.4406], ["C", 0.8333, 0.6667, 0.4406], ["C", 0.8333, 0.1667, 0.4406], ["Si", 1.0, 0.5, 0.3972], ["Si", 0.1667, 0.8333, 0.3972], ["Si", 0.0, 0.0, 0.3972], ["Si", 0.1667, 0.3333, 0.3972], ["Si", 0.3333, 0.6667, 0.3972], ["Si", 0.3333, 0.1667, 0.3972], ["Si", 0.5, 0.5, 0.3972], ["Si", 0.6667, 0.8333, 0.3972], ["Si", 0.5, 1.0, 0.3972], ["Si", 0.6667, 0.3333, 0.3972], ["Si", 0.8333, 0.6667, 0.3972], ["Si", 0.8333, 0.1667, 0.3972], ["C", 0.1667, 0.6667, 0.3827], ["C", 0.3333, 0.0, 0.3827], ["C", 0.1667, 0.1667, 0.3827], ["C", 0.3333, 0.5, 0.3827], ["C", 0.5, 0.8333, 0.3827], ["C", 0.5, 0.3333, 0.3827], ["C", 0.6667, 0.6667, 0.3827], ["C", 0.8333, 0.0, 0.3827], ["C", 0.6667, 0.1667, 0.3827], ["C", 0.8333, 0.5, 0.3827], ["C", 0.0, 0.8333, 0.3827], ["C", 0.0, 0.3333, 0.3827], ["H", 0.1667, 0.6667, 0.3582], ["H", 0.3333, 0.0, 0.3582], ["H", 0.1667, 0.1667, 0.3582], ["H", 0.3333, 0.5, 0.3582], ["H", 0.5, 0.8333, 0.3582], ["H", 0.5, 0.3333, 0.3582], ["H", 0.6667, 0.6667, 0.3582], ["H", 0.8333, 0.0, 0.3582], ["H", 0.6667, 0.1667, 0.3582], ["H", 0.8333, 0.5, 0.3582], ["H", 0.0, 0.8333, 0.3582], ["H", 0.0, 0.3333, 0.3582], ["Si", 0.0004, 0.4998, 0.0003], ["Si", 0.1646, 0.8324, 0.9999], ["Si", 0.9999, 0.0031, 0.9991], ["Si", 0.1606, 0.3349, 0.9997], ["Si", 0.3328, 0.6705, 0.9996], ["Si", 0.331, 0.1685, 0.0], ["Si", 0.495, 0.5026, 0.9997], ["Si", 0.6661, 0.8359, 0.9996], ["Si", 0.4966, 0.0033, 0.9995], ["Si", 0.6631, 0.3375, 0.0003], ["Si", 0.8296, 0.6667, 0.9988], ["Si", 0.8302, 0.171, 0.0001], ["C", 0.1653, 0.667, 0.0144], ["C", 0.3302, 0.0011, 0.0143], ["C", 0.1652, 0.1699, 0.0138], ["C", 0.3287, 0.5014, 0.0138], ["C", 0.4996, 0.8369, 0.0136], ["C", 0.4969, 0.336, 0.0143], ["C", 0.6644, 0.6679, 0.0141], ["C", 0.8325, 0.0039, 0.0134], ["C", 0.6638, 0.1695, 0.014], ["C", 0.8333, 0.5021, 0.0134], ["C", 0.9975, 0.8338, 0.0133], ["C", 0.9965, 0.3335, 0.0149], ["Si", 0.1664, 0.6665, 0.0576], ["Si", 0.3327, 0.0001, 0.0575], ["Si", 0.1664, 0.1672, 0.0574], ["Si", 0.3323, 0.5, 0.0574], ["Si", 0.4999, 0.8339, 0.0573], ["Si", 0.4993, 0.3337, 0.0576], ["Si", 0.6664, 0.6668, 0.0574], ["Si", 0.8332, 0.0008, 0.0572], ["Si", 0.6661, 0.1669, 0.0575], ["Si", 0.8335, 0.5006, 0.0573], ["Si", 0.9993, 0.8331, 0.0571], ["Si", 0.9994, 0.3331, 0.0579], ["C", 0.1667, 0.5, 0.072], ["C", 0.3333, 0.8333, 0.072], ["C", 0.1667, 1.0, 0.072], ["C", 0.3333, 0.3333, 0.072], ["C", 0.5, 0.6667, 0.072], ["C", 0.5, 0.1667, 0.072], ["C", 0.6667, 0.5, 0.072], ["C", 0.8333, 0.8333, 0.072], ["C", 0.6667, 1.0, 0.072], ["C", 0.8333, 0.3333, 0.072], ["C", 0.0, 0.6667, 0.072], ["C", 0.0, 0.1667, 0.072], ["Si", 0.1667, 0.5, 0.1154], ["Si", 0.3333, 0.8333, 0.1154], ["Si", 0.1667, 1.0, 0.1154], ["Si", 0.3333, 0.3333, 0.1154], ["Si", 0.5, 0.6667, 0.1154], ["Si", 0.5, 0.1667, 0.1154], ["Si", 0.6667, 0.5, 0.1154], ["Si", 0.8333, 0.8333, 0.1154], ["Si", 0.6667, 1.0, 0.1154], ["Si", 0.8333, 0.3333, 0.1154], ["Si", 0.0, 0.6667, 0.1154], ["Si", 0.0, 0.1667, 0.1154], ["C", 0.1667, 0.6667, 0.1298], ["C", 0.3333, 0.0, 0.1298], ["C", 0.1667, 0.1667, 0.1298], ["C", 0.3333, 0.5, 0.1298], ["C", 0.5, 0.8333, 0.1298], ["C", 0.5, 0.3333, 0.1298], ["C", 0.6667, 0.6667, 0.1298], ["C", 0.8333, 0.0, 0.1298], ["C", 0.6667, 0.1667, 0.1298], ["C", 0.8333, 0.5, 0.1298], ["C", 0.0, 0.8333, 0.1298], ["C", 0.0, 0.3333, 0.1298], ["Si", 0.1667, 0.6667, 0.1731], ["Si", 0.3333, 0.0, 0.1731], ["Si", 0.1667, 0.1667, 0.1731], ["Si", 0.3333, 0.5, 0.1731], ["Si", 0.5, 0.8333, 0.1731], ["Si", 0.5, 0.3333, 0.1731], ["Si", 0.6667, 0.6667, 0.1731], ["Si", 0.8333, 0.0, 0.1731], ["Si", 0.6667, 0.1667, 0.1731], ["Si", 0.8333, 0.5, 0.1731], ["Si", 0.0, 0.8333, 0.1731], ["Si", 0.0, 0.3333, 0.1731], ["C", 1.0, 0.5, 0.1874], ["C", 0.1667, 0.8333, 0.1874], ["C", 0.0, 0.0, 0.1874], ["C", 0.1667, 0.3333, 0.1874], ["C", 0.3333, 0.6667, 0.1874], ["C", 0.3333, 0.1667, 0.1874], ["C", 0.5, 0.5, 0.1874], ["C", 0.6667, 0.8333, 0.1874], ["C", 0.5, 1.0, 0.1874], ["C", 0.6667, 0.3333, 0.1874], ["C", 0.8333, 0.6667, 0.1874], ["C", 0.8333, 0.1667, 0.1874], ["Si", 1.0, 0.5, 0.2308], ["Si", 0.1667, 0.8333, 0.2308], ["Si", 0.0, 0.0, 0.2308], ["Si", 0.1667, 0.3333, 0.2308], ["Si", 0.3333, 0.6667, 0.2308], ["Si", 0.3333, 0.1667, 0.2308], ["Si", 0.5, 0.5, 0.2308], ["Si", 0.6667, 0.8333, 0.2308], ["Si", 0.5, 1.0, 0.2308], ["Si", 0.6667, 0.3333, 0.2308], ["Si", 0.8333, 0.6667, 0.2308], ["Si", 0.8333, 0.1667, 0.2308], ["C", 0.1667, 0.6667, 0.2452], ["C", 0.3333, 0.0, 0.2452], ["C", 0.1667, 0.1667, 0.2452], ["C", 0.3333, 0.5, 0.2452], ["C", 0.5, 0.8333, 0.2452], ["C", 0.5, 0.3333, 0.2452], ["C", 0.6667, 0.6667, 0.2452], ["C", 0.8333, 0.0, 0.2452], ["C", 0.6667, 0.1667, 0.2452], ["C", 0.8333, 0.5, 0.2452], ["C", 0.0, 0.8333, 0.2452], ["C", 0.0, 0.3333, 0.2452], ["H", 0.1667, 0.6667, 0.2698], ["H", 0.3333, 0.0, 0.2698], ["H", 0.1667, 0.1667, 0.2698], ["H", 0.3333, 0.5, 0.2698], ["H", 0.5, 0.8333, 0.2698], ["H", 0.5, 0.3333, 0.2698], ["H", 0.6667, 0.6667, 0.2698], ["H", 0.8333, 0.0, 0.2698], ["H", 0.6667, 0.1667, 0.2698], ["H", 0.8333, 0.5, 0.2698], ["H", 0.0, 0.8333, 0.2698], ["H", 0.0, 0.3333, 0.2698], ["O", 0.6836, 0.3208, 0.6657], ["O", 0.828, 0.1927, 0.9615], ["Sc", 0.9611, 0.6916, 0.8117], ["Ta", 0.9958, 0.8915, 0.7522], ["Sc", 0.359, 0.0298, 0.7017], ["O", 0.135, 0.8827, 0.7221], ["Sc", 0.2442, 0.774, 0.7568], ["O", 0.9998, 0.0027, 0.9618], ["Sc", 0.6186, 0.5473, 0.8199], ["Sc", 0.5043, 0.7185, 0.9297], ["Sc", 0.1097, 0.952, 0.8694], ["Sc", 0.3714, 0.508, 0.7562], ["O", 0.932, 0.3325, 0.8401], ["O", 0.0161, 0.0175, 0.6651], ["O", 0.322, 0.6366, 0.9008], ["O", 0.558, 0.1533, 0.726], ["O", 0.1896, 0.3456, 0.7841], ["Sc", 0.2684, 0.7612, 0.8665], ["O", 0.0494, 0.0661, 0.8393], ["O", 0.4213, 0.9246, 0.7842], ["O", 0.2054, 0.8222, 0.9047], ["O", 0.4861, 0.5044, 0.9623], ["O", 0.6262, 0.2138, 0.8495], ["O", 0.2418, 0.0999, 0.9042], ["Sc", 0.4534, 0.2434, 0.8782], ["O", 0.3274, 0.6568, 0.6681], ["O", 0.1156, 0.613, 0.7202], ["O", 0.1021, 0.777, 0.8466], ["O", 0.1567, 0.3389, 0.6657], ["O", 0.2812, 0.6233, 0.8382], ["O", 0.6086, 0.8821, 0.9004], ["O", 0.6574, 0.3445, 0.9626], ["O", 0.1871, 0.3487, 0.8464], ["O", 0.6906, 0.9955, 0.7176], ["Sc", 0.8151, 0.337, 0.8024], ["O", 0.14, 0.3297, 0.9614], ["O", 0.0111, 0.0434, 0.7785], ["Sc", 0.3665, 0.5082, 0.8666], ["O", 0.0732, 0.2504, 0.9063], ["O", 0.8269, 0.1371, 0.6647], ["O", 0.8169, 0.662, 0.9607], ["O", 0.3533, 0.1707, 0.7881], ["O", 0.6599, 0.6735, 0.911], ["O", 0.525, 0.5076, 0.6662], ["Sc", 0.4634, 0.7827, 0.8105], ["O", 0.5069, 0.0017, 0.6679], ["Sc", 0.3106, 0.9949, 0.9332], ["Sc", 0.0241, 0.2231, 0.7545], ["O", 0.1727, 0.8241, 0.9625], ["O", 0.3369, 0.6793, 0.9619], ["Sc", 0.7276, 0.8099, 0.8723], ["O", 0.5437, 0.6695, 0.843], ["O", 0.0016, 0.529, 0.7931], ["O", 0.8487, 0.1943, 0.7759], ["O", 0.5121, 0.4757, 0.7792], ["O", 0.4904, 0.0876, 0.9041], ["O", 0.6655, 0.3771, 0.9015], ["Sc", 0.4956, 0.8157, 0.6951], ["O", 0.7817, 0.4926, 0.8295], ["O", 0.4947, 0.018, 0.9619], ["Sc", 0.6293, 0.0421, 0.7607], ["O", 0.1783, 0.8375, 0.665], ["Ta", 0.6579, 0.6129, 0.6994], ["Sc", 0.8458, 0.9807, 0.6929], ["O", 0.5228, 0.6546, 0.7195], ["Sc", 0.138, 0.4678, 0.8124], ["Sc", 0.1722, 0.6595, 0.933], ["Sc", 0.7108, 0.1933, 0.6941], ["Sc", 0.2496, 0.222, 0.8187], ["Sc", 0.2466, 0.2552, 0.9308], ["O", 0.0108, 0.5113, 0.6649], ["O", 0.3231, 0.1512, 0.6657], ["Sc", 0.4485, 0.0866, 0.8143], ["O", 0.318, 0.6399, 0.777], ["O", 0.3832, 0.8653, 0.7227], ["Sc", 0.0238, 0.7164, 0.6927], ["O", 0.3294, 0.1882, 0.7241], ["O", 0.9248, 0.8994, 0.8949], ["O", 0.0167, 0.0757, 0.7227], ["O", 0.6559, 0.8957, 0.7895], ["O", 0.3267, 0.1658, 0.9622], ["O", 0.311, 0.0946, 0.847], ["O", 0.9342, 0.3113, 0.7141], ["Sc", 0.8466, 0.843, 0.9372], ["O", 0.8187, 0.7619, 0.8351], ["O", 0.1074, 0.8314, 0.7782], ["Sc", 0.6205, 0.0363, 0.8725], ["Sc", 0.4997, 0.2797, 0.7539], ["Ta", 0.979, 0.3248, 0.9307], ["Sc", 0.9857, 0.1919, 0.8618], ["Sc", 0.8432, 0.9336, 0.8094], ["O", 0.45, 0.913, 0.845], ["Sc", 0.1953, 0.1967, 0.6942], ["O", 0.8308, 0.6568, 0.6664], ["O", 0.6424, 0.4699, 0.7233], ["O", 0.0139, 0.4831, 0.9056], ["Ta", 0.1042, 0.4569, 0.6975], ["O", 0.6716, 0.8362, 0.962], ["O", 0.8063, 0.2171, 0.9028], ["Sc", 0.8039, 0.3868, 0.869], ["O", 0.846, 0.7594, 0.7779], ["O", 0.4124, 0.3922, 0.9047], ["O", 0.6168, 0.2185, 0.7842], ["O", 0.4546, 0.3854, 0.8436], ["Sc", 0.6264, 0.493, 0.9326], ["O", 0.8472, 0.7872, 0.7163], ["O", 0.2114, 0.39, 0.7228], ["Sc", 0.6453, 0.1875, 0.9351], ["O", 0.0141, 0.4913, 0.9624], ["O", 0.7802, 0.0094, 0.8504], ["O", 0.6715, 0.8195, 0.6668]]}, "definitions": "The barrier for holes is the channel's valence edge less the insulator's, and that for electrons is the insulator's conduction edge less the channel's. By our own rule, the glass's valence edge passes over one filled level for every 20 anions, which in oxides usually puts it 0.2 to 0.7 eV under the highest, and with nitrogen can put it further. Its conduction edge passes over up to as many empty levels that are spread over fewer than ten atoms.", "notes_on_the_results": {"caveats": ["Half or more of this design's stacks partly crystallised, so its mean barriers aren't those of a wholly amorphous insulator."]}, "run_times": ["r²SCAN and HSE06 on the channel's crystal (8 atoms): 8 s on 16 vCPUs (Intel Xeon).", "melt, quench and vibrations of the glass with PET-MAD, 6 runs (104 atoms): 927 to 2,133 s each on 4 vCPUs (AMD EPYC, Intel Xeon).", "r²SCAN relaxation of the glass in the DFT code, 6 runs (104 atoms): 109 to 692 s each on 16 vCPUs (AMD EPYC, Intel Xeon).", "levels of the glass in the DFT code, once with HSE06 and twice with dielectric-dependent PBE0, 6 runs (104 atoms): 247 to 506 s each on 16 vCPUs (AMD EPYC, Intel Xeon).", "melt and quench of the insulator on the channel with PET-MAD, 10 runs (279 atoms): 641 to 1,990 s each on 16 vCPUs (AMD EPYC, Intel Xeon).", "r²SCAN relaxation of the stack in the DFT code, 10 runs (375 atoms): 210 to 721 s each on 16 vCPUs (Intel Xeon)."]}